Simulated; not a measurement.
{"formula": "Ca2IrN2", "space_group": "I4/mmm", "property": "band gap", "method": {"name": "HSE06, without phonons or spin–orbit coupling", "program": "dft", "known_error": "In our tests HSE06 left no gap in two magnets that are measured to have one of about 1 eV or more."}, "notes": ["The calculation keeps the crystal's symmetry, so it could miss a gap that needs orbitals or charges to order, or atoms to pair.", "Spin–orbit coupling, which is left out, can open a gap in a partly filled 4d or 5d shell.", "An atomic sphere holds only a third to three quarters of a 4d or 5d ion's spin."], "caution": "Some of these results are doubtful; see the notes after them.", "structure": {"cell": {"a": 3.639, "c": 12.132}, "sites": [["Ca", "4e", 0, 0, 0.3521], ["Ir", "2a", 0, 0, 0], ["N", "4e", 0, 0, 0.1524]], "relaxed_in": "r²SCAN", "starting_structure": "a calculated one, made by putting other elements into a structure from the Materials Project or the Crystallography Open Database and relaxing it with the learned potential PET-OMat"}, "values": {"band_gap_eV": 0.0, "sizes_of_the_largest_moments_within_atomic_spheres_μB": {"Ir": 0.3}}, "ground_state": {"method": "r²SCAN", "program": "dft", "energy_above_hull_meV_per_atom": 2, "band_gap_eV": 0.0, "band_gap_with_spin_orbit_eV": 0.0, "magnetic_order": "antiferromagnetic"}, "notes_on_the_results": {"notes": ["HSE06's state is the lower of two that were found with the d or f orbitals filled differently, by 7 meV per atom.", "The remaining notes are on the crystal's structure and ground state.", "DFT often gives a metal weak moments that the real one lacks, so this one's may not be real."]}, "run_times": {"this_property": ["HSE06 single point with band energies, 2 runs (10 atoms, 128 k-points, bands at 2 k-points, spin-polarised): 2.2 to 2.4 min each on 16 vCPUs (AMD EPYC).", "PBEsol+U single point (10 atoms, 16 k-points, spin-polarised): 3 s on 4 vCPUs (AMD EPYC).", "PBEsol+U search for the lowest filling of the orbitals (10 atoms, 16 k-points, spin-polarised, light settings): 70 s on 4 vCPUs (AMD EPYC).", "PBEsol+U single point (10 atoms, 16 k-points, spin-polarised): 6 s on 4 vCPUs (AMD EPYC).", "Together these used 78 vCPU-minutes."]}}